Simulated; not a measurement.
{"formula": "Y6Mg23Sb", "space_group": "Fm-3m", "property": "Mössbauer parameters", "of": {"nucleus": "121Sb"}, "method": {"name": "r²SCAN", "program": "dft", "known_error": "In our tests its isomer shifts missed 16 measured ones by 0.5 mm/s on average, and its quadrupole couplings missed 83 measured ones of various elements, three of them Sb's, by 10% in the median."}, "notes": ["The parameters are for atoms at rest. Velocities are for the γ ray of 37.13 keV.", "The isomer shift is against InSb, from the density at the nucleus by a straight line that is fitted to the measured shifts of 16 sites. In our tests that line put InSb itself at +0.47 mm/s, and not at zero. How well it ranks similar crystals hasn't been tested.", "The values leave out spin–orbit coupling."], "values": {"sites": {"Sb": {"isomer_shift_mm_per_s": 1.17, "quadrupole_coupling_mm_per_s": 0}}}, "structure": {"cell": {"a": 14.349}, "sites": [["Y", "24e", 0.2892, 0, 0], ["Mg", "4a", 0, 0, 0], ["Mg", "24d", 0, 0.25, 0.25], ["Mg", "32f", 0.1219, 0.1219, 0.1219], ["Mg", "32f", 0.3315, 0.3315, 0.3315], ["Sb", "4b", 0.5, 0.5, 0.5]], "relaxed_in": "r²SCAN", "starting_structure": "a guess, made by putting other elements into another crystal's structure, and relaxing or resizing it with learned potentials"}, "ground_state": {"method": "r²SCAN", "program": "dft", "energy_above_hull_meV_per_atom": 0, "magnetic_order": "none"}, "notes_on_the_results": {"notes": ["By Löwdin's projections, Sb's valence shell holds 1.55 s and 4.04 p electrons. These counts move charge from anions to cations, so they compare only between sites with like neighbours, and to about 0.03 electron. In a few test crystals an s electron was worth about −19 mm/s of shift, and a p electron +1."]}, "run_times": {"this_property": ["r²SCAN single point with electric field gradients (30 atoms, 5×5×5 k-mesh): 12 s on 16 vCPUs (Intel Xeon).", "r²SCAN single point with electric field gradients (30 atoms, 4×4×4 k-mesh): 53 s on 4 vCPUs (Intel Xeon).", "r²SCAN single point (30 atoms, 5×5×5 k-mesh): 10 s on 16 vCPUs (AMD EPYC).", "Together these used 9.4 vCPU-minutes."]}}